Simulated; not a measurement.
{"material": "amorphous SiO₂/largely crystalline HfO₂ with an oxide layer of 50% Ba and 50% Y, at 3.6×10¹⁴ cations/cm²", "family": "thinner and thicker dipole layers between amorphous silica and largely crystalline hafnia", "design": {"dopant": "Y", "codopant": "Ba", "share": 50, "cations": 4}, "added_cations_1e14_per_cm2": {"Ba": 1.81, "Y": 1.81}, "method": "Learned potentials made this structure. NEP89 quenched the two films, and PET-MAD relaxed them, and then, with every mass set to 25 u, melted the middle of the stack at 5000 K, held it at 3200 K for 4.5 ps, cooled it to 1400 K in 9 ps and then to 100 K, and relaxed it. r²SCAN at 500 eV (PAW, Γ point, dipole correction) then relaxed it for up to 12 steps, towards 0.12 eV/Å. Atoms tagged 0 stayed where the potentials put them, and those tagged 2 moved as one body. The undoped stacks' and crystalline oxides' values were calculated beforehand in the DFT code, with the same PAW files. A threshold shift is the vacuum step of a blank, which is the same stack with a layer of HfO₂, less this stack's. The blank's layer has as many cations as this one. What HSE06 adds to the blank is taken from a blank with eight. No cell was tested for whether bonds still join the silica to the hafnia.", "check_against_measurements": "At this dose the method failed its check. With La, Al and Y, mean shifts from the blank were 0.165 V off, where predicting no shift gives 0.166, though the three came out in the measured order. From the stack with no layer, which wasn't the check's zero, they were 0.05 V off. The measured values were interpolated or scaled from other doses, and the other elements and quantities are unchecked at this one. No measured shift was compared for Ba. Measured with Y alone, in other stacks: −0.14 V for 0.1 nm of its oxide, and −0.22 V for 0.7 nm (Zheng et al., IEEE Transactions on Electron Devices, 2022).", "limits": "There is no silicon channel, gate metal or fixed charge, and the layer was put at the interface by hand. The potentials have no explicit long-range electrostatics. PET-MAD's energies favour large dipoles more than r²SCAN's do, so it probably exaggerates differences between layers. The slab's free faces can set its gap. The melt's height is fixed by an assumed volume for each oxide, which the added thickness mostly repeats.", "note": "This is one small glass. Its step scatters from glass to glass by 0.6 to 1.2 V, depending on the layer, so only the mean of many is a prediction. A state's shares are as the DFT code divides it among the atoms, and another division would give other shares.", "zero_of_the_shifts": "The blank only adds HfO₂ to HfO₂, which should shift nothing, yet its vacuum step lies 0.21 ± 0.05 V from that of the stack with no layer, for an unknown cause. So the zero of these shifts is unsure by about that much, and those from the blank were mostly more negative than the measured ones.", "threshold_shift_of_all_cells_V": {"mean": -0.535, "standard_error": 0.074, "cells": 128, "mean_from_the_stack_with_no_layer": -0.322}, "r2SCAN": {"vacuum_step_hafnia_less_silica_eV": -1.152, "slab_gap_eV": 4.46, "highest_filled_state_shares": {"O": 0.95, "Si": 0.03, "Hf": 0.0, "Ba": 0.01, "Y": 0.01}, "lowest_empty_state_shares": {"O": 0.4, "Si": 0.0, "Hf": 0.6, "Ba": 0.0, "Y": 0.0}, "threshold_shift_V": -1.095, "largest_force_left_eV_per_angstrom": 0.268, "dopants": {"Ba": {"effective_coordination_number": 7.0, "oxygen_bond_angstrom": 2.793, "share_of_its_oxygens_on_Si": 0.94, "share_of_its_oxygens_on_Hf": 0.19}, "Y": {"effective_coordination_number": 4.5, "oxygen_bond_angstrom": 2.213, "share_of_its_oxygens_on_Si": 1.0, "share_of_its_oxygens_on_Hf": 0.33}}, "Si_O_Si_bridges": 41, "oxygens_on_one_Si": 15, "O_O_bonds": 0}, "structure_from_the_learned_potentials": {"cell_angstrom": [10.5, 10.5, 28.0], "elements": "O O O O Si Si O Si Si Si Si O O Si O O O O Si O O O Si O O O Si Si O Si Si Si Si O O O O Si O O O Si O Si O O O O Si O O O O O O Si Si O Si O O O O O Si O O O O Si O O Hf O O O O O O O O O O O O O O Hf O Hf O Hf O O Hf O O O O O Hf Hf O Hf O O O O O Hf O Hf Hf Hf O Hf O Hf O Hf O O O O O O Hf Hf Hf O Hf O O O Hf Hf Hf O O O O Hf Hf O O Ba O O O Ba O Y Y", "tags": "111001101011111101001001001001000101011101111011100000110100111010100101112111121122211222112212121121212222222112221212121211122212112121121112111111111", "positions_angstrom": [[1.957, 1.884, 12.53], [2.002, 7.261, 12.971], [2.531, 2.66, 15.293], [1.158, 9.436, 7.319], [10.282, 9.322, 8.125], [6.445, 3.924, 14.469], [3.143, 8.614, 11.196], [3.871, 9.848, 6.633], [3.377, 4.064, 15.393], [7.702, 5.45, 6.585], [4.366, 0.039, 9.399], [6.277, 5.198, 10.979], [1.436, 6.23, 10.754], [0.733, 8.08, 13.634], [5.63, 9.545, 12.149], [8.52, 5.527, 12.395], [6.388, 6.367, 6.386], [10.24, 3.395, 12.806], [8.786, 3.986, 8.978], [4.925, 8.612, 6.463], [10.187, 4.764, 9.22], [4.45, 1.598, 8.955], [5.206, 7.167, 7.146], [8.142, 9.693, 11.185], [5.641, 7.363, 8.711], [8.546, 9.056, 5.545], [6.593, 9.186, 10.852], [4.771, 2.083, 7.441], [7.656, 3.997, 5.85], [1.137, 4.868, 9.89], [1.164, 9.407, 5.707], [3.706, 4.853, 8.041], [9.131, 0.048, 5.948], [4.823, 4.956, 9.193], [3.899, 6.18, 7.106], [8.177, 3.591, 10.434], [9.299, 10.493, 7.578], [7.536, 4.503, 11.669], [3.496, 10.183, 13.477], [6.505, 7.58, 10.892], [9.624, 7.906, 7.665], [9.821, 9.976, 11.194], [4.05, 6.32, 11.137], [9.607, 0.372, 15.718], [3.812, 0.399, 10.886], [0.422, 7.996, 5.299], [1.317, 3.444, 10.693], [5.875, 9.932, 9.582], [5.47, 6.353, 10.117], [3.931, 3.467, 7.21], [6.352, 2.299, 7.309], [4.395, 0.877, 6.398], [0.125, 0.099, 5.242], [2.744, 9.601, 5.448], [10.157, 6.958, 14.123], [0.595, 2.418, 11.875], [9.46, 7.758, 6.029], [10.41, 9.024, 12.414], [7.792, 2.586, 6.656], [8.871, 6.288, 5.809], [6.77, 3.602, 12.848], [10.117, 1.05, 14.4], [6.983, 2.648, 15.269], [8.246, 1.367, 5.666], [3.973, 9.749, 12.064], [8.867, 2.793, 7.867], [10.235, 1.063, 11.323], [2.251, 5.004, 8.74], [7.91, 5.144, 8.19], [2.648, 7.08, 11.495], [3.472, 9.816, 8.221], [10.38, 9.447, 9.742], [2.074, 2.387, 17.421], [3.23, 5.827, 18.986], [1.502, 9.391, 22.756], [5.798, 5.952, 18.896], [0.498, 5.859, 18.868], [8.87, 1.234, 16.937], [4.761, 4.044, 14.506], [6.744, 5.892, 22.758], [6.1, 4.205, 17.178], [3.558, 3.956, 17.059], [1.816, 7.64, 20.939], [9.56, 9.396, 22.706], [9.556, 5.9, 22.713], [0.782, 7.563, 17.091], [0.931, 4.102, 17.143], [5.597, 0.643, 22.327], [4.347, 4.15, 20.746], [8.189, 5.896, 21.236], [8.448, 9.492, 18.956], [4.63, 7.63, 18.59], [4.346, 0.643, 20.741], [7.072, 4.145, 20.943], [7.274, 5.866, 17.405], [7.071, 0.644, 20.942], [8.657, 4.234, 17.068], [4.302, 5.903, 22.704], [8.468, 5.843, 19.11], [6.239, 0.559, 17.128], [5.601, 4.144, 22.33], [4.675, 0.571, 18.582], [7.071, 7.644, 20.945], [4.748, 4.158, 18.706], [1.82, 0.643, 20.938], [9.599, 0.644, 20.752], [9.558, 2.394, 22.707], [6.745, 9.394, 22.758], [1.817, 4.147, 20.933], [2.934, 9.392, 21.222], [4.304, 9.395, 22.695], [9.86, 0.656, 18.687], [1.946, 9.257, 17.371], [0.354, 0.642, 22.333], [9.598, 4.147, 20.753], [5.596, 7.644, 22.331], [0.557, 2.253, 18.784], [0.355, 4.143, 22.334], [8.551, 7.497, 17.163], [0.352, 7.641, 22.337], [0.503, 9.402, 18.826], [1.501, 5.889, 22.757], [3.19, 9.364, 19.061], [1.501, 2.396, 22.75], [0.571, 0.349, 16.703], [3.229, 2.422, 19.069], [7.192, 2.453, 17.289], [2.937, 5.894, 21.225], [8.187, 9.394, 21.235], [4.304, 2.395, 22.695], [9.919, 4.113, 18.616], [6.745, 2.394, 22.754], [6.069, 7.617, 16.947], [3.144, 0.559, 17.12], [8.189, 2.394, 21.233], [9.9, 7.565, 18.632], [2.936, 2.396, 21.22], [5.73, 2.347, 18.816], [8.478, 2.391, 19.095], [9.599, 7.641, 20.752], [3.273, 7.676, 17.103], [1.978, 5.946, 17.308], [7.239, 9.241, 17.321], [4.346, 7.643, 20.743], [8.533, 9.647, 15.642], [4.126, 3.159, 11.434], [2.513, 5.408, 15.33], [7.269, 5.297, 14.898], [1.224, 9.096, 14.78], [7.747, 7.83, 13.626], [5.732, 9.327, 18.843], [1.836, 0.729, 14.345], [9.579, 4.846, 14.169]]}, "structure_after_r2SCAN": {"cell_angstrom": [10.5, 10.5, 28.0], "elements": "O O O O Si Si O Si Si Si Si O O Si O O O O Si O O O Si O O O Si Si O Si Si Si Si O O O O Si O O O Si O Si O O O O Si O O O O O O Si Si O Si O O O O O Si O O O O Si O O Hf O O O O O O O O O O O O O O Hf O Hf O Hf O O Hf O O O O O Hf Hf O Hf O O O O O Hf O Hf Hf Hf O Hf O Hf O Hf O O O O O O Hf Hf Hf O Hf O O O Hf Hf Hf O O O O Hf Hf O O Ba O O O Ba O Y Y", "tags": "111001101011111101001001001001000101011101111011100000110100111010100101112111121122211222112212121121212222222112221212121211122212112121121112111111111", "positions_angstrom": [[1.955, 1.655, 12.264], [2.092, 7.187, 12.949], [2.038, 2.274, 14.984], [1.158, 9.436, 7.319], [10.282, 9.322, 8.125], [5.866, 3.692, 14.149], [3.235, 8.48, 11.095], [3.871, 9.848, 6.633], [2.783, 3.718, 14.96], [7.702, 5.45, 6.585], [4.391, 0.024, 9.383], [6.562, 5.295, 10.779], [1.497, 6.131, 10.79], [0.693, 7.873, 13.46], [5.626, 9.588, 12.153], [8.396, 5.014, 12.689], [6.388, 6.367, 6.386], [10.384, 3.192, 12.809], [8.786, 3.986, 8.978], [4.925, 8.612, 6.463], [10.157, 4.814, 9.23], [4.45, 1.598, 8.955], [5.206, 7.167, 7.146], [8.179, 9.621, 11.199], [5.641, 7.363, 8.711], [8.546, 9.056, 5.545], [6.606, 9.219, 10.876], [4.771, 2.083, 7.441], [7.656, 3.997, 5.85], [1.122, 4.842, 9.865], [1.164, 9.407, 5.707], [3.706, 4.853, 8.041], [9.131, 0.048, 5.948], [4.828, 4.951, 9.189], [3.899, 6.18, 7.106], [8.211, 3.458, 10.413], [9.299, 10.493, 7.578], [7.451, 4.292, 11.636], [3.359, 9.937, 13.406], [6.449, 7.623, 10.906], [9.624, 7.906, 7.665], [9.83, 9.919, 11.158], [4.154, 6.195, 11.201], [9.163, 0.097, 15.309], [3.785, 0.314, 10.85], [0.422, 7.996, 5.299], [1.251, 3.37, 10.574], [5.918, 9.968, 9.583], [5.518, 6.345, 10.095], [3.931, 3.467, 7.21], [6.352, 2.299, 7.309], [4.395, 0.877, 6.398], [0.125, 0.099, 5.242], [2.744, 9.601, 5.448], [10.067, 6.783, 13.767], [0.598, 2.295, 11.714], [9.46, 7.758, 6.029], [10.633, 9.027, 12.313], [7.792, 2.586, 6.656], [8.871, 6.288, 5.809], [6.296, 3.473, 12.537], [9.758, 0.615, 13.963], [6.349, 2.347, 14.857], [8.246, 1.367, 5.666], [3.97, 9.653, 12.008], [8.867, 2.793, 7.867], [10.173, 1.019, 11.173], [2.251, 5.004, 8.74], [7.91, 5.144, 8.19], [2.744, 6.972, 11.485], [3.472, 9.816, 8.221], [10.392, 9.375, 9.725], [1.465, 1.93, 17.02], [2.693, 5.419, 18.617], [0.96, 8.977, 22.297], [5.238, 5.562, 18.42], [-0.024, 5.427, 18.451], [8.407, 1.024, 16.446], [4.155, 3.73, 14.066], [6.203, 5.479, 22.3], [5.638, 3.742, 16.87], [3.021, 3.806, 16.599], [1.275, 7.227, 20.48], [9.018, 8.982, 22.248], [9.014, 5.486, 22.255], [0.229, 7.086, 16.651], [0.355, 3.684, 16.655], [5.055, 0.23, 21.869], [3.805, 3.737, 20.287], [7.647, 5.483, 20.778], [7.906, 9.099, 18.512], [4.099, 7.235, 18.152], [3.805, 0.23, 20.282], [6.531, 3.732, 20.484], [6.689, 5.483, 16.872], [6.53, 0.231, 20.484], [8.236, 4.031, 16.474], [3.761, 5.489, 22.245], [7.933, 5.433, 18.638], [5.699, 0.127, 16.638], [5.059, 3.731, 21.872], [4.119, 0.13, 18.131], [6.529, 7.231, 20.487], [4.213, 3.748, 18.276], [1.278, 0.23, 20.48], [9.057, 0.231, 20.294], [9.017, 1.981, 22.249], [6.204, 8.981, 22.3], [1.276, 3.733, 20.474], [2.393, 8.979, 20.764], [3.762, 8.982, 22.237], [9.316, 0.269, 18.232], [1.405, 8.816, 16.857], [-0.188, 0.229, 21.875], [9.056, 3.733, 20.295], [5.055, 7.23, 21.873], [-0.018, 1.882, 18.402], [-0.187, 3.73, 21.876], [8.005, 7.108, 16.672], [-0.19, 7.228, 21.878], [-0.065, 8.994, 18.304], [0.959, 5.476, 22.298], [2.669, 8.943, 18.596], [0.96, 1.983, 22.291], [0.083, 0.105, 16.353], [2.664, 2.069, 18.592], [6.6, 1.972, 16.832], [2.396, 5.481, 20.767], [7.645, 8.981, 20.776], [3.762, 1.982, 22.236], [9.313, 3.734, 18.134], [6.204, 1.981, 22.296], [5.508, 7.268, 16.509], [2.618, 0.16, 16.678], [7.647, 1.981, 20.775], [9.344, 7.149, 18.165], [2.394, 1.982, 20.762], [5.145, 1.882, 18.375], [7.894, 2.026, 18.615], [9.058, 7.228, 20.294], [2.722, 7.188, 16.68], [1.458, 5.509, 16.991], [6.7, 8.838, 16.891], [3.804, 7.229, 20.284], [8.146, 9.33, 15.342], [3.962, 3.071, 11.245], [1.736, 4.936, 14.792], [6.372, 5.122, 14.725], [1.096, 8.795, 14.738], [7.472, 7.325, 13.504], [5.218, 8.93, 18.418], [1.539, 0.388, 13.978], [9.908, 4.587, 14.257]]}, "run_times": ["melt and quench of 2 cells with the learned potential PET-MAD, 64 runs (153 atoms): 1,870 to 5,090 s each on 4 vCPUs (AMD EPYC, Intel Xeon).", "r²SCAN relaxation, 128 runs (153 atoms): 103 to 1,250 s each on 16 vCPUs (AMD EPYC, Intel Xeon).", "HSE06 single point, 4 runs (153 atoms): 381 to 768 s each on 16 vCPUs (AMD EPYC, Intel Xeon)."]}